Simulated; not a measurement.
{"formula": "GeTeSe", "space_group": "P1", "property": "Bader charges", "method": {"name": "r²SCAN+rVV10, with Bader's analysis of the density", "program": "our DFT code", "known_error": "In our tests on over 100 crystals, our DFT code's and VASP's mean charges of an element differed by 0.01 e in the median, and by about 0.3 e at most, in perchlorates, where our DFT code's match a calculation with all the electrons."}, "notes": ["Sites are numbered by element in the order of the structure's list, and are given only where an element's atoms differ by 0.05 e or more.", "A Bader charge is not an oxidation state: in a salt it's usually smaller, and in an alloy it also counts how the atoms share the space.", "Our own script averages the atoms' charges, and gives any maximum of the density on a bond between two like atoms of a non-metal or metalloid to those atoms.", "The values leave out spin–orbit coupling."], "caution": "The crystal's structure or ground state is in some doubt; see the notes after the results.", "values": {"mean_charges_e": {"Ge": 0.7, "Te": -0.18, "Se": -0.52}, "charges_of_unlike_sites_e": {"Ge1": 0.58, "Ge2": 0.82, "Te1": -0.15, "Te2": -0.21}, "mean_basin_volumes_Å3": {"Ge": 18.0, "Te": 39.8, "Se": 34.6}}, "structure": {"cell": {"a": 3.849, "b": 6.477, "c": 7.692, "alpha": 97.2, "beta": 102.47, "gamma": 90.5}, "sites": [["Ge", "1a", 0, 0, 0], ["Ge", "1a", 0.1528, 0.5751, 0.292], ["Te", "1a", 0.0392, 0.1877, 0.3216], ["Te", "1a", 0.4128, 0.1046, 0.8005], ["Se", "1a", 0.02, 0.6314, 0.9882], ["Se", "1a", 0.7349, 0.7234, 0.4626]], "relaxed_in": "r²SCAN+rVV10", "starting_structure": "a calculated one from the Alexandria database"}, "ground_state": {"method": "r²SCAN+rVV10", "program": "our DFT code", "energy_above_hull_meV_per_atom": 72, "magnetic_order": "none"}, "notes_on_the_results": {"notes": ["The remaining notes are on the crystal's structure and ground state.", "In r²SCAN+rVV10, a gap as narrow as this crystal's is often half the real one, or less."]}, "run_times": {"this_property": ["Our DFT code, r²SCAN+rVV10 single point with Bader charges (6 atoms, 224 k-points): 16 s on 16 vCPUs (AMD EPYC)."]}}